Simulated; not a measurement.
{"material": "amorphous SiO₂/largely crystalline HfO₂ with an oxide layer of Zr, at 3.6×10¹⁴ cations/cm²", "family": "thinner and thicker dipole layers between amorphous silica and largely crystalline hafnia", "design": {"dopant": "Zr", "codopant": null, "share": 50, "cations": 4}, "added_cations_1e14_per_cm2": {"Zr": 3.63}, "method": "Learned potentials made this structure. NEP89 quenched the two films, and PET-MAD relaxed them, and then, with every mass set to 25 u, melted the middle of the stack at 5000 K, held it at 3200 K for 4.5 ps, cooled it to 1400 K in 9 ps and then to 100 K, and relaxed it. r²SCAN at 500 eV (PAW, Γ point, dipole correction) then relaxed it for up to 12 steps, towards 0.12 eV/Å. Atoms tagged 0 stayed where the potentials put them, and those tagged 2 moved as one body. The undoped stacks' and crystalline oxides' values were calculated beforehand in the DFT code, with the same PAW files. A threshold shift is the vacuum step of a blank, which is the same stack with a layer of HfO₂, less this stack's. The blank's layer has as many cations as this one. What HSE06 adds to the blank is taken from a blank with eight. No cell was tested for whether bonds still join the silica to the hafnia.", "check_against_measurements": "At this dose the method failed its check. With La, Al and Y, mean shifts from the blank were 0.165 V off, where predicting no shift gives 0.166, though the three came out in the measured order. From the stack with no layer, which wasn't the check's zero, they were 0.05 V off. The measured values were interpolated or scaled from other doses, and the other elements and quantities are unchecked at this one. No measured shift was compared for Zr.", "limits": "There is no silicon channel, gate metal or fixed charge, and the layer was put at the interface by hand. The potentials have no explicit long-range electrostatics. PET-MAD's energies favour large dipoles more than r²SCAN's do, so it probably exaggerates differences between layers. The slab's free faces can set its gap. The melt's height is fixed by an assumed volume for each oxide, which the added thickness mostly repeats.", "note": "This is one small glass. Its step scatters from glass to glass by 0.6 to 1.2 V, depending on the layer, so only the mean of many is a prediction. A state's shares are as the DFT code divides it among the atoms, and another division would give other shares.", "zero_of_the_shifts": "The blank only adds HfO₂ to HfO₂, which should shift nothing, yet its vacuum step lies 0.21 ± 0.05 V from that of the stack with no layer, for an unknown cause. So the zero of these shifts is unsure by about that much, and those from the blank were mostly more negative than the measured ones. This layer's mean shift is negative from the blank and positive from the stack with no layer, so the calculation doesn't show which way it moves a threshold.", "threshold_shift_of_all_cells_V": {"mean": -0.005, "standard_error": 0.066, "cells": 126, "mean_from_the_stack_with_no_layer": 0.207}, "r2SCAN": {"vacuum_step_hafnia_less_silica_eV": -1.672, "slab_gap_eV": 4.159, "highest_filled_state_shares": {"Si": 0.02, "O": 0.96, "Hf": 0.01, "Zr": 0.01}, "lowest_empty_state_shares": {"Si": 0.0, "O": 0.39, "Hf": 0.6, "Zr": 0.01}, "threshold_shift_V": 0.741, "largest_force_left_eV_per_angstrom": 0.592, "dopants": {"Zr": {"effective_coordination_number": 5.37, "oxygen_bond_angstrom": 2.087, "share_of_its_oxygens_on_Si": 0.45, "share_of_its_oxygens_on_Hf": 0.65}}, "Si_O_Si_bridges": 42, "oxygens_on_one_Si": 12, "O_O_bonds": 0}, "structure_from_the_learned_potentials": {"cell_angstrom": [10.5, 10.5, 27.0], "elements": "Si O Si O O Si Si O Si O O O O Si O Si O O O O Si O Si O O Si Si Si O O O O Si O O Si O O O Si O O O Si O Si O O O O O O O Si Si O O O O O O O Si Si Si O Si O O Si O O O Hf O O O Hf Hf O Hf O O O O O O O O O O Hf O O O Hf O O O Hf O O O O O Hf O O O Hf O Hf O Hf Hf O Hf O O O O O Hf Hf O Hf Hf O O O Hf O Hf Hf O O Hf O O O Hf O Hf Hf O O Zr O Zr Zr O O O O Zr O", "tags": "000011000110111111111010000111101010110101001101010011001110000000001100122111212212122122211111112122112221221221221211122211112212211221222111111111111111", "positions_angstrom": [[4.75, 7.036, 8.399], [2.42, 5.132, 5.653], [0.911, 1.338, 5.918], [9.968, 1.146, 5.149], [8.181, 0.234, 11.836], [7.194, 5.541, 9.012], [4.015, 5.354, 6.031], [6.361, 6.863, 8.609], [9.177, 10.267, 5.582], [10.118, 7.52, 9.468], [4.7, 0.868, 11.72], [8.077, 5.046, 7.752], [3.119, 9.142, 11.756], [3.8, 1.297, 10.452], [6.119, 4.587, 9.811], [1.868, 9.714, 10.91], [1.855, 4.518, 10.425], [10.194, 6.158, 11.82], [4.443, 0.86, 9.036], [1.697, 8.958, 9.465], [1.388, 4.9, 8.97], [4.184, 5.686, 7.64], [5.997, 7.96, 10.976], [8.884, 2.545, 7.864], [4.571, 6.675, 5.243], [6.017, 2.934, 6.006], [1.333, 4.062, 6.247], [7.946, 10.445, 10.272], [8.379, 6.757, 13.73], [5.961, 3.733, 12.371], [7.188, 8.94, 10.257], [9.097, 10.41, 7.222], [9.936, 6.315, 13.453], [2.568, 8.235, 5.262], [3.763, 2.896, 10.538], [8.727, 3.839, 6.891], [0.643, 9.688, 11.981], [6.957, 1.025, 9.561], [7.56, 3.459, 5.801], [9.744, 6.161, 10.273], [10.188, 4.301, 6.254], [4.396, 1.147, 14.481], [1.618, 2.688, 5.412], [0.97, 7.788, 8.615], [1.863, 6.424, 8.622], [8.652, 0.963, 13.174], [4.386, 8.223, 7.339], [9.701, 2.162, 12.952], [6.209, 0.022, 7.258], [9.397, 0.445, 9.572], [0.701, 8.116, 7.08], [10.209, 9.089, 5.062], [10.298, 4.972, 9.281], [2.967, 3.985, 11.412], [6.171, 10.5, 5.628], [0.667, 1.459, 7.518], [8.17, 5.977, 10.207], [4.03, 5.19, 11.571], [4.666, 7.663, 9.97], [5.818, 1.536, 5.167], [7.659, 10.104, 5.052], [1.819, 3.884, 7.768], [4.148, 8.184, 5.716], [5.887, 1.155, 8.368], [1.2, 8.951, 5.776], [4.926, 4.071, 5.613], [9.696, 1.158, 8.108], [5.078, 9.391, 5.127], [0.354, 7.547, 14.001], [5.617, 4.916, 11.338], [1.77, 10.483, 5.788], [5.759, 2.565, 7.577], [6.934, 7.89, 18.376], [4.467, 2.596, 21.524], [0.466, 9.6, 19.935], [4.813, 7.193, 14.911], [9.327, 2.461, 16.3], [5.521, 2.656, 17.868], [7.133, 7.846, 20.421], [6.512, 0.849, 18.249], [4.469, 6.095, 21.523], [3.324, 0.847, 21.945], [1.367, 0.96, 18.048], [5.766, 7.845, 21.893], [4.571, 4.594, 17.767], [0.469, 6.098, 19.935], [5.717, 9.599, 19.937], [6.23, 6.417, 11.762], [0.514, 4.346, 21.89], [8.243, 2.596, 20.132], [8.245, 6.097, 20.13], [5.717, 9.436, 17.745], [9.202, 0.026, 17.398], [1.524, 3.01, 15.929], [4.367, 4.063, 14.939], [5.914, 6.194, 17.856], [6.658, 2.497, 16.203], [3.793, 2.206, 17.013], [8.573, 4.347, 21.943], [3.294, 7.951, 15.998], [5.714, 2.598, 19.937], [3.325, 7.847, 21.945], [1.733, 4.25, 18.248], [1.766, 7.889, 18.353], [0.464, 2.595, 19.932], [9.718, 2.595, 21.52], [3.322, 4.347, 21.948], [9.797, 4.673, 17.444], [5.764, 4.346, 21.893], [9.721, 9.596, 21.523], [9.898, 7.659, 17.37], [9.718, 6.095, 21.52], [0.517, 0.848, 21.892], [0.402, 2.73, 17.672], [1.882, 4.347, 20.419], [2.995, 9.598, 20.133], [5.715, 2.813, 14.134], [5.717, 6.096, 19.936], [2.212, 6.15, 16.307], [7.114, 6.111, 16.249], [7.037, 4.241, 18.204], [8.575, 0.848, 21.948], [4.469, 9.597, 21.522], [7.132, 0.847, 20.422], [2.962, 9.314, 14.418], [2.84, 0.74, 15.817], [0.642, 6.242, 17.768], [1.439, 1.028, 14.308], [2.992, 2.598, 20.134], [2.996, 6.096, 20.133], [6.569, 6.277, 14.289], [5.765, 0.848, 21.894], [1.881, 0.846, 20.418], [0.276, 9.418, 17.789], [5.796, 8.713, 12.399], [8.244, 9.597, 20.139], [1.883, 7.847, 20.419], [9.277, 10.44, 14.35], [8.574, 7.844, 21.947], [0.516, 7.848, 21.891], [7.131, 4.347, 20.419], [7.153, 4.353, 14.528], [7.982, 0.694, 16.034], [3.109, 4.267, 16.445], [7.333, 1.433, 14.01], [3.912, 9.841, 16.85], [8.118, 4.171, 16.378], [6.685, 9.729, 16.075], [4.391, 9.93, 13.041], [0.715, 2.994, 13.913], [2.271, 0.753, 10.529], [10.308, 4.869, 14.156], [2.233, 3.488, 12.757], [1.336, 9.499, 16.104], [0.71, 9.521, 13.978], [4.543, 7.578, 17.566]]}, "structure_after_r2SCAN": {"cell_angstrom": [10.5, 10.5, 27.0], "elements": "Si O Si O O Si Si O Si O O O O Si O Si O O O O Si O Si O O Si Si Si O O O O Si O O Si O O O Si O O O Si O Si O O O O O O O Si Si O O O O O O O Si Si Si O Si O O Si O O O Hf O O O Hf Hf O Hf O O O O O O O O O O Hf O O O Hf O O O Hf O O O O O Hf O O O Hf O Hf O Hf Hf O Hf O O O O O Hf Hf O Hf Hf O O O Hf O Hf Hf O O Hf O O O Hf O Hf Hf O O Zr O Zr Zr O O O O Zr O", "tags": "000011000110111111111010000111101010110101001101010011001110000000001100122111212212122122211111112122112221221221221211122211112212211221222111111111111111", "positions_angstrom": [[4.75, 7.036, 8.399], [2.42, 5.132, 5.653], [0.911, 1.338, 5.918], [9.968, 1.146, 5.149], [8.183, 0.137, 11.83], [7.197, 5.537, 8.99], [4.015, 5.354, 6.031], [6.361, 6.863, 8.609], [9.177, 10.267, 5.582], [10.121, 7.476, 9.448], [4.84, 0.631, 11.478], [8.077, 5.046, 7.752], [3.053, 9.172, 11.777], [3.808, 1.304, 10.425], [6.079, 4.588, 9.704], [1.862, 9.748, 10.846], [2.166, 4.715, 10.344], [10.297, 6.138, 11.778], [4.385, 1.009, 8.953], [1.717, 8.954, 9.432], [1.475, 4.931, 8.953], [4.184, 5.686, 7.64], [5.992, 7.895, 10.958], [8.884, 2.545, 7.864], [4.571, 6.675, 5.243], [6.017, 2.934, 6.006], [1.333, 4.062, 6.247], [7.932, 10.416, 10.261], [8.446, 7.258, 13.321], [6.229, 3.53, 12.066], [7.129, 8.921, 10.286], [9.097, 10.41, 7.222], [9.912, 6.587, 13.318], [2.568, 8.235, 5.262], [3.755, 2.843, 10.895], [8.727, 3.839, 6.891], [0.562, 9.776, 11.815], [6.929, 0.991, 9.573], [7.56, 3.459, 5.801], [9.786, 6.106, 10.253], [10.188, 4.301, 6.254], [4.534, 1.262, 14.23], [1.618, 2.688, 5.412], [0.97, 7.788, 8.615], [1.868, 6.449, 8.529], [8.777, 0.988, 13.04], [4.386, 8.223, 7.339], [9.745, 2.215, 12.637], [6.209, 0.022, 7.258], [9.371, 0.431, 9.561], [0.701, 8.116, 7.08], [10.209, 9.089, 5.062], [10.398, 4.895, 9.34], [3.006, 4.108, 11.547], [6.171, 10.5, 5.628], [0.667, 1.459, 7.518], [8.216, 5.896, 10.176], [4.217, 5.158, 11.778], [4.643, 7.633, 9.98], [5.818, 1.536, 5.167], [7.659, 10.104, 5.052], [1.819, 3.884, 7.768], [4.148, 8.184, 5.716], [5.887, 1.155, 8.368], [1.2, 8.951, 5.776], [4.926, 4.071, 5.613], [9.696, 1.158, 8.108], [5.078, 9.391, 5.127], [0.441, 7.69, 13.891], [5.734, 4.828, 11.283], [1.77, 10.483, 5.788], [5.759, 2.565, 7.577], [7.231, 8.272, 17.911], [4.785, 2.988, 21.068], [0.784, 9.992, 19.479], [5.129, 7.242, 15.334], [9.678, 2.843, 15.514], [5.842, 3.197, 17.469], [7.45, 8.238, 19.965], [6.94, 1.288, 17.757], [4.787, 6.487, 21.066], [3.641, 1.239, 21.489], [1.849, 1.33, 17.712], [6.084, 8.236, 21.437], [4.812, 5.028, 17.239], [0.786, 6.49, 19.479], [6.035, 9.99, 19.481], [6.337, 6.367, 11.647], [0.832, 4.738, 21.434], [8.56, 2.988, 19.676], [8.563, 6.488, 19.674], [5.973, 9.822, 17.399], [9.744, 1.01, 17.257], [1.782, 3.138, 15.678], [4.336, 4.104, 14.476], [6.156, 6.645, 17.261], [6.984, 2.978, 15.811], [4.121, 2.593, 16.698], [8.891, 4.738, 21.487], [3.362, 8.292, 16.182], [6.032, 2.989, 19.48], [3.643, 8.239, 21.488], [1.932, 4.575, 17.844], [2.03, 8.253, 17.854], [0.781, 2.987, 19.476], [10.036, 2.987, 21.064], [3.64, 4.739, 21.492], [10.006, 4.898, 17.089], [6.082, 4.737, 21.436], [10.039, 9.987, 21.067], [10.069, 8.075, 17.113], [10.036, 6.487, 21.064], [0.834, 1.239, 21.436], [0.542, 2.922, 17.304], [2.2, 4.738, 19.963], [3.313, 9.989, 19.677], [5.847, 2.956, 13.906], [6.035, 6.488, 19.48], [2.3, 6.437, 15.981], [7.623, 6.531, 15.819], [7.253, 4.74, 17.795], [8.893, 1.24, 21.491], [4.787, 9.988, 21.066], [7.45, 1.238, 19.966], [3.101, 9.242, 14.322], [2.976, 1.148, 15.699], [0.743, 6.502, 17.369], [1.662, 1.207, 14.001], [3.31, 2.989, 19.678], [3.314, 6.487, 19.677], [6.638, 6.759, 13.934], [6.083, 1.24, 21.438], [2.199, 1.238, 19.962], [0.402, 9.832, 17.476], [5.77, 8.479, 12.512], [8.562, 9.989, 19.683], [2.201, 8.238, 19.963], [9.541, 10.612, 14.229], [8.892, 8.235, 21.491], [0.834, 8.24, 21.435], [7.449, 4.738, 19.963], [6.982, 4.825, 14.092], [8.175, 1.174, 15.908], [3.272, 4.588, 16.051], [7.51, 1.571, 13.875], [4.154, 10.26, 16.592], [8.459, 4.668, 15.647], [7.067, 10.06, 15.781], [4.442, 9.972, 12.996], [0.611, 2.954, 13.845], [2.286, 0.768, 10.463], [9.924, 5.197, 14.232], [2.033, 3.885, 12.807], [1.518, 9.918, 15.893], [0.937, 9.632, 13.785], [4.721, 8.1, 17.661]]}, "run_times": ["melt and quench of 2 cells with the learned potential PET-MAD, 64 runs (156 atoms): 1,876 to 5,556 s each on 4 vCPUs (AMD EPYC, Intel Xeon).", "r²SCAN relaxation, 128 runs (156 atoms): 100 to 693 s each on 16 vCPUs (AMD EPYC, Intel Xeon).", "HSE06 single point, 4 runs (156 atoms): 367 to 879 s each on 16 vCPUs (AMD EPYC, Intel Xeon)."]}